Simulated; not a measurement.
{"series": "infrared bands: dissociative adsorption, as the crystal changes (reaction: Si₂H₆(g) → SiH₃* + SiH₃*; face: (001)-2×1; cover of the other sites: H; site: the two atoms of one dimer)", "what_changes": "the crystal", "about": "These values are gathered from the members' own records, and the series may have further members that aren't given here. A pair of members is compared in the methods that have both. The methods disagree on it if two put it in opposite orders, each by more than any stated margin, and it's otherwise too close to tell if one is within that margin. Signs are counted likewise. A percentage is null where the mean size is within the margin. Agreement between methods doesn't show that they're right.", "quantities": [{"quantity": "the harmonic wavenumber of the mean M–H stretch of MH₃, after the step, in cm⁻¹", "methods_and_checks": ["Plane-wave PAW DFT on slabs in VASP 6.6.1, with each method's force constants at its own minimum, for the atoms around the named group alone. In the quantity's name, M stands for an added group's central atom, A for one of the face's own atoms other than C, N, O or a chalcogen, and Hal for a halogen. A mean is over r²SCAN+rVV10's modes of that motion, by our code's assignment, whatever their phase or intensity, so neither it nor a highest mode need be where a member's band peaks. The other methods' modes are matched to those. Anharmonicity, which these values lack, lowers a stretch of H by about 4%, or more if it's hydrogen-bonded. Against 31 measured bands of groups on semiconductors, r²SCAN+rVV10's wavenumbers (with anharmonicity for stretches of H, and otherwise harmonic) are a median 0.6% off, or 12 cm⁻¹, with 12 too high. 30 are within 6%, and the worst is 7% off. Of 23 differences of 20 cm⁻¹ or more between like bands, 23 have the right sign, and their median error is 30%. That passed our marks, which were a median of 2.5%, nine in ten within 6%, four signs in five, and differences to 50%."], "members": [{"member": "Ge, at the two atoms of one dimer (bare Ge and bare Ge)", "note": "Here it's the mean Si–H stretch of SiH₃ on Ge.", "r²SCAN+rVV10": 2208.0, "rev-vdW-DF2": 2141.0, "PBEsol": 2142.0}, {"member": "Si, at the two atoms of one dimer (bare Si and bare Si)", "note": "Here it's the mean Si–H stretch of SiH₃ on Si.", "r²SCAN+rVV10": 2205.0, "rev-vdW-DF2": 2137.0, "PBEsol": 2139.0}, {"member": "Si₀.₂₅Ge₀.₇₅, at the two atoms of one dimer (bare Si and bare Si)", "note": "Here it's the mean Si–H stretch of SiH₃ on Si.", "r²SCAN+rVV10": 2203.0, "rev-vdW-DF2": 2135.0, "PBEsol": 2135.0}, {"member": "Si₀.₅Ge₀.₅, at the two atoms of one dimer (bare Si and bare Si)", "note": "Here it's the mean Si–H stretch of SiH₃ on Si.", "r²SCAN+rVV10": 2203.0, "rev-vdW-DF2": 2135.0, "PBEsol": 2135.0}, {"member": "Si₀.₇₅Ge₀.₂₅, at the two atoms of one dimer (bare Si and bare Si)", "note": "Here it's the mean Si–H stretch of SiH₃ on Si.", "r²SCAN+rVV10": 2204.0, "rev-vdW-DF2": 2133.0, "PBEsol": 2136.0}], "agreement": {"margin": 10.0, "all methods": {"on_each_member's_sign": {"agree": 5, "disagree": 0}, "on_each_pair's_order": {"agree": 0, "disagree": 0, "too_close_to_tell": 10}}, "rev-vdW-DF2 against r²SCAN+rVV10": {"on_each_member's_sign": {"agree": 5, "disagree": 0}, "on_each_pair's_order": {"agree": 0, "disagree": 0, "too_close_to_tell": 10}, "mean_difference": -68.4, "mean_absolute_difference_as_percent_of_the_mean_size": 3.1, "mean_absolute_difference_in_changes_between_members_as_percent_of_their_mean_size": null}, "PBEsol against r²SCAN+rVV10": {"on_each_member's_sign": {"agree": 5, "disagree": 0}, "on_each_pair's_order": {"agree": 0, "disagree": 0, "too_close_to_tell": 10}, "mean_difference": -67.2, "mean_absolute_difference_as_percent_of_the_mean_size": 3.0, "mean_absolute_difference_in_changes_between_members_as_percent_of_their_mean_size": null}}}, {"quantity": "the harmonic wavenumber of the mean umbrella of MH₃, after the step, in cm⁻¹", "methods_and_checks": ["Plane-wave PAW DFT on slabs in VASP 6.6.1, with each method's force constants at its own minimum, for the atoms around the named group alone. In the quantity's name, M stands for an added group's central atom, A for one of the face's own atoms other than C, N, O or a chalcogen, and Hal for a halogen. A mean is over r²SCAN+rVV10's modes of that motion, by our code's assignment, whatever their phase or intensity, so neither it nor a highest mode need be where a member's band peaks. The other methods' modes are matched to those. Anharmonicity, which these values lack, lowers a stretch of H by about 4%, or more if it's hydrogen-bonded. Against 31 measured bands of groups on semiconductors, r²SCAN+rVV10's wavenumbers (with anharmonicity for stretches of H, and otherwise harmonic) are a median 0.6% off, or 12 cm⁻¹, with 12 too high. 30 are within 6%, and the worst is 7% off. Of 23 differences of 20 cm⁻¹ or more between like bands, 23 have the right sign, and their median error is 30%. That passed our marks, which were a median of 2.5%, nine in ten within 6%, four signs in five, and differences to 50%."], "members": [{"member": "Ge, at the two atoms of one dimer (bare Ge and bare Ge)", "note": "Here it's the mean umbrella of SiH₃ on Ge.", "r²SCAN+rVV10": 850.0, "rev-vdW-DF2": 819.0, "PBEsol": 797.0}, {"member": "Si, at the two atoms of one dimer (bare Si and bare Si)", "note": "Here it's the mean umbrella of SiH₃ on Si.", "r²SCAN+rVV10": 858.0, "rev-vdW-DF2": 830.0, "PBEsol": 804.0}, {"member": "Si₀.₂₅Ge₀.₇₅, at the two atoms of one dimer (bare Si and bare Si)", "note": "Here it's the mean umbrella of SiH₃ on Si.", "r²SCAN+rVV10": 857.0, "rev-vdW-DF2": 829.0, "PBEsol": 804.0}, {"member": "Si₀.₅Ge₀.₅, at the two atoms of one dimer (bare Si and bare Si)", "note": "Here it's the mean umbrella of SiH₃ on Si.", "r²SCAN+rVV10": 857.0, "rev-vdW-DF2": 830.0, "PBEsol": 805.0}, {"member": "Si₀.₇₅Ge₀.₂₅, at the two atoms of one dimer (bare Si and bare Si)", "note": "Here it's the mean umbrella of SiH₃ on Si.", "r²SCAN+rVV10": 858.0, "rev-vdW-DF2": 830.0, "PBEsol": 805.0}], "agreement": {"margin": 10.0, "all methods": {"on_each_member's_sign": {"agree": 5, "disagree": 0}, "on_each_pair's_order": {"agree": 0, "disagree": 0, "too_close_to_tell": 10}}, "rev-vdW-DF2 against r²SCAN+rVV10": {"on_each_member's_sign": {"agree": 5, "disagree": 0}, "on_each_pair's_order": {"agree": 0, "disagree": 0, "too_close_to_tell": 10}, "mean_difference": -28.4, "mean_absolute_difference_as_percent_of_the_mean_size": 3.3, "mean_absolute_difference_in_changes_between_members_as_percent_of_their_mean_size": null}, "PBEsol against r²SCAN+rVV10": {"on_each_member's_sign": {"agree": 5, "disagree": 0}, "on_each_pair's_order": {"agree": 0, "disagree": 0, "too_close_to_tell": 10}, "mean_difference": -53.0, "mean_absolute_difference_as_percent_of_the_mean_size": 6.2, "mean_absolute_difference_in_changes_between_members_as_percent_of_their_mean_size": null}}}, {"quantity": "the harmonic wavenumber of the highest heavy-atom stretch of MH₃, after the step, in cm⁻¹", "methods_and_checks": ["Plane-wave PAW DFT on slabs in VASP 6.6.1, with each method's force constants at its own minimum, for the atoms around the named group alone. In the quantity's name, M stands for an added group's central atom, A for one of the face's own atoms other than C, N, O or a chalcogen, and Hal for a halogen. A mean is over r²SCAN+rVV10's modes of that motion, by our code's assignment, whatever their phase or intensity, so neither it nor a highest mode need be where a member's band peaks. The other methods' modes are matched to those. Anharmonicity, which these values lack, lowers a stretch of H by about 4%, or more if it's hydrogen-bonded. Against 31 measured bands of groups on semiconductors, r²SCAN+rVV10's wavenumbers (with anharmonicity for stretches of H, and otherwise harmonic) are a median 0.6% off, or 12 cm⁻¹, with 12 too high. 30 are within 6%, and the worst is 7% off. Of 23 differences of 20 cm⁻¹ or more between like bands, 23 have the right sign, and their median error is 30%. That passed our marks, which were a median of 2.5%, nine in ten within 6%, four signs in five, and differences to 50%."], "members": [{"member": "Ge, at the two atoms of one dimer (bare Ge and bare Ge)", "note": "Here it's the highest heavy-atom stretch of SiH₃ on Ge.", "r²SCAN+rVV10": 349.0, "rev-vdW-DF2": 335.0, "PBEsol": 340.0}, {"member": "Si, at the two atoms of one dimer (bare Si and bare Si)", "note": "Here it's the highest heavy-atom stretch of SiH₃ on Si.", "r²SCAN+rVV10": 466.0, "rev-vdW-DF2": 451.0, "PBEsol": 453.0}, {"member": "Si₀.₂₅Ge₀.₇₅, at the two atoms of one dimer (bare Si and bare Si)", "note": "Here it's the highest heavy-atom stretch of SiH₃ on Si.", "r²SCAN+rVV10": 466.0, "rev-vdW-DF2": 451.0, "PBEsol": 452.0}, {"member": "Si₀.₅Ge₀.₅, at the two atoms of one dimer (bare Si and bare Si)", "note": "Here it's the highest heavy-atom stretch of SiH₃ on Si.", "r²SCAN+rVV10": 467.0, "rev-vdW-DF2": 451.0, "PBEsol": 453.0}, {"member": "Si₀.₇₅Ge₀.₂₅, at the two atoms of one dimer (bare Si and bare Si)", "note": "Here it's the highest heavy-atom stretch of SiH₃ on Si.", "r²SCAN+rVV10": 467.0, "rev-vdW-DF2": 453.0, "PBEsol": 454.0}], "agreement": {"margin": 10.0, "all methods": {"on_each_member's_sign": {"agree": 5, "disagree": 0}, "on_each_pair's_order": {"agree": 4, "disagree": 0, "too_close_to_tell": 6}}, "rev-vdW-DF2 against r²SCAN+rVV10": {"on_each_member's_sign": {"agree": 5, "disagree": 0}, "on_each_pair's_order": {"agree": 4, "disagree": 0, "too_close_to_tell": 6}, "mean_difference": -14.8, "mean_absolute_difference_as_percent_of_the_mean_size": 3.3, "mean_absolute_difference_in_changes_between_members_as_percent_of_their_mean_size": 2.1}, "PBEsol against r²SCAN+rVV10": {"on_each_member's_sign": {"agree": 5, "disagree": 0}, "on_each_pair's_order": {"agree": 4, "disagree": 0, "too_close_to_tell": 6}, "mean_difference": -12.6, "mean_absolute_difference_as_percent_of_the_mean_size": 2.8, "mean_absolute_difference_in_changes_between_members_as_percent_of_their_mean_size": 4.6}}}]}